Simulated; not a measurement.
{"subject": "A step of wet etching: the Si–Si bond of SiF–Si at a corner of a ten-atom cage cut from silicon and capped with H, as on a (111) face, attacked in water by water, helped by NH₃, with 3 further water molecules", "context": "The cluster is a free molecule that stands for one site of silicon, with no lattice to hold it. The etchant is met in ammonia and the SC-1 clean. Clusters and etchants are crossed systematically, so this needn't be a workable etch, and one step's rate isn't a film's etch rate.", "cluster_smiles": "F[Si:1]12[SiH2][SiH]3[SiH2][SiH]([SiH2][SiH]([SiH2]3)[SiH2:2]1)[SiH2]2", "etchant_smiles": "[OH2:3].N", "numbered_atoms": "1 is the centre, 2 leaves it, and 3 or an atom like it attacks. Protons on N, O, S and halogens are free to move, so the names are of the starting forms.", "total_charge": 0, "method": {"search": "A learned potential (OrbMol-v2), with a correction for the solvent that we fitted to DFT, searched at random for the complexes, intermediates and saddles, with protons passing directly or by way of the other molecules. It kept only paths on which the named etchant breaks the named bond, though a water may bind the centre too, and which leave the cluster's other bonds whole. So an attack by another of the molecules, on another bond or on a capping group may be faster. Most of that search ran on a quicker network that we taught to copy the potential, which then refined the lowest. All structures are closed shells, so no path by way of radicals, or of the solid's own electrons and holes, was searched.", "structures_and_vibrations": "B3LYP-D4 in PySCF, in a C-PCM continuum of water with SMD's radii (but at least 2 Å for metals), then converged the lowest candidates, followed each saddle downhill to both its ends by relaxations in short steps, and gave the vibrations, by differences of its forces. Its basis is def2-SVP on H to F, and def2-TZVP on heavier atoms without the main groups' f functions, with diffuse functions on N, chalcogens and halogens. Every structure, vibration and energy here is from DFT or beyond. ", "energies": "Final energies are single points by PySCF, in the def2-TZVPD basis with density fitting, in SMD's continuum of water at 25 °C, with SMD18's radii for Br and I and at least 2 Å for each metal. Elements past Kr have def2's scalar-relativistic core potentials, and there is no other relativity, no spin–orbit coupling and no counterpoise correction. The second continuum is C-PCM, with 1.2 times the van der Waals radii (1.32 Å for H, and at least 2.4 Å for metals) and no surface tensions. The values in a vacuum are on the same structures. There most ions with two or more negative charges don't bind their last electrons, which only the basis holds in. CCSD(T) is a composite estimate of its basis limit in a vacuum, with ωB97M-V's solvation energy added: Hartree–Fock in quadruple zeta, MP2's correlation extrapolated from triple and quadruple zeta (both by PySCF), and Psi4's DLPNO-CCSD(T) less its local MP2 in triple zeta, with its normal cut-offs, but for a tight one on pairs and looser ones on triples. The bases are jun-cc-pV(n+d)Z for H, B to F and Al to Cl, cc-pwCVnZ for the d block, and aug-cc-pwCVnZ less its highest diffuse shell for the heavier p block, with core potentials from Cu on. The d block's outer cores and the heavier p block's d shells are correlated, and other cores are frozen. On 14 small reactions of ours, the local approximation was 0.014 eV (0.6% of their mean size) from canonical CCSD(T) on average, and at most 0.04 eV (3%), and bound every complex a little too weakly.", "charges_and_bond_orders": "Charges, Wiberg's bond orders (both in intrinsic atomic orbitals) and frontier levels are ωB97M-V's in SMD. Atoms are numbered by their lines in that point's own structure, and angles are in degrees.", "free_energies": "A free energy adds to each method's energy the zero-point and thermal terms of a rigid rotor and harmonic oscillator, with Grimme's free-rotor entropy for soft modes, at 1 mol/L. Each state is the lowest arrangement that was found for it, with no symmetry number or entropy of conformers, so values are for one bond. Changes of conformer and of hydrogen bonds, the moves of protons away from an intermediate's centre or within the reactants' and products' complexes, and a metal's uptake of water are all taken to be fast.", "barriers_and_rates": "The barrier is the largest rise in free energy along the path, from the separate reactants, their complex, or any intermediate that is reached before that rise's top. B3LYP-D4, with estimated thermal terms, judges which minima off the path are so reached. But where such a minimum seemed deep enough to raise the barrier, and its way in lay within about 30 kJ/mol of that top, ωB97M-V at 25 °C settles it for all methods. Every method's barrier is along the path that is lowest by ωB97M-V, which needn't be its own lowest. Rates are Eyring's, with no tunnelling or recrossing. The continuum is that of pure water at 25 °C at every temperature, which is a rough stand-in for a hot or concentrated bath, and its own entropy is counted in the energy. Bringing molecules together costs a gas's entropy here, so a barrier from the separate reactants probably grows too fast with temperature, by roughly 15 kJ/mol in 100 K, and these rates give no reliable activation energy."}, "known_errors": "These calculations missed their check against measurements, in every method. On 31 measured rates of molecules in water, ωB97M-V's barriers are 13 kJ/mol (17%) off on average, which is over a hundredfold in rate. It orders 49 of 53 clearly different pairs of molecules' rates rightly, but its differences are about as far off as the measured ones are large. Against 19 etch rates of Si, Ge and their compounds, each taken as one site's barrier, it's 27 kJ/mol (30%) off, and orders only 16 of 21 clear pairs rightly, so it doesn't predict selectivities. Its 22 activation energies are 30 kJ/mol (51%) too low on average. No molecule tested an oxidation, fluoride's attack on Si, or any bond of Si or Ge but Si–O, and nothing tested HfO₂, ZrO₂, a low-k film or any III–V compound but AlN. For Si–Si and Si–H bonds, ωB97M-V's barriers are 4 kJ/mol (5%) off on average against five etch rates of silicon, in baths with no oxidant. Water's own path also runs in such a bath, so a barrier above water's doesn't mean that this etchant slows the step. In our own tests, three new searches in place of the one, with an earlier and less thorough way of following them up, moved 102 barriers by 4 kJ/mol (6%) on average, 13 of them by over 10, and by at most 26. Converging and vibrating the structures again in a triple-zeta basis on every atom moved 21 smaller cases' barriers by 1.2 kJ/mol (1.4%) on average, and by at most 4. The forces leave out the grid's response. Adding it, on a finer grid, moved 34 structures' free energies by 0.3 kJ/mol on average (0.4% of a typical barrier), and by at most 3.", "separate_reactants": {"about": "The zero of every level is the cluster alone at 1 mol/L, and the etchant together with its waters at 1 mol/L, each in the continuum.", "cluster": {"centre": "Si2", "centre's_charge": 0.58, "centre's_neighbours": [{"atoms": "Si2–Si10", "group": "SiH₂(Si), which leaves", "length_ang": 2.349, "bond_order": 0.96, "charge": 0.2}, {"atoms": "Si2–F1", "group": "F", "length_ang": 1.654, "bond_order": 0.59, "charge": -0.59, "hydrogen_bonds_accepted": 0, "angle_from_the_leaving_atom": 108}, {"atoms": "Si2–Si3", "group": "SiH₂(Si)", "length_ang": 2.35, "bond_order": 0.96, "charge": 0.2, "angle_from_the_leaving_atom": 110}, {"atoms": "Si2–Si11", "group": "SiH₂(Si)", "length_ang": 2.35, "bond_order": 0.96, "charge": 0.2, "angle_from_the_leaving_atom": 110}], "highest_filled_eV": -9.364, "lowest_empty_eV": -0.008}, "etchant_with_its_waters": {"molecules": "NH₃ + 4 H₂O", "highest_filled_eV": -10.638, "imaginary_modes_counted_as_real_per_cm": ["34i"]}}, "mechanism": "associative: the centre takes a new group, and the bond breaks afterwards", "lowest_path_found": [{"point": "the reactants' complex", "molecules": "Si₁₀H₁₅F + NH₃ + 4 H₂O", "free_energy_at_25_C_kJ_per_mol": {"ωB97M-V": 30.6, "PBE0-D3(BJ)": 27.9, "r²SCAN-D4": 30.2, "LC-ωPBE-D3(BJ)": 30.4, "ωB97M-V in C-PCM": 39.2}, "energy_without_thermal_terms_by_ωB97M-V_kJ_per_mol": -29.7, "centre": "Si2", "centre's_charge": 0.56, "centre's_neighbours": [{"atoms": "Si2–Si10", "group": "SiH₂(Si), which leaves", "length_ang": 2.349, "bond_order": 0.96, "charge": 0.21}, {"atoms": "Si2–F1", "group": "F", "length_ang": 1.664, "bond_order": 0.58, "charge": -0.57, "hydrogen_bonds_accepted": 1, "angle_from_the_leaving_atom": 109}, {"atoms": "Si2–Si3", "group": "SiH₂(Si)", "length_ang": 2.349, "bond_order": 0.97, "charge": 0.22, "angle_from_the_leaving_atom": 110}, {"atoms": "Si2–Si11", "group": "SiH₂(Si)", "length_ang": 2.348, "bond_order": 0.97, "charge": 0.2, "angle_from_the_leaving_atom": 110}]}, {"point": "saddle 1", "what": "Between the two ends of its descents, Si2–O16 forms and H42 moves from O16 to N13.", "unstable_mode_per_cm": "374i", "that_mode_mostly_changes": ["N13–H42", "O16–H42"], "free_energy_at_25_C_kJ_per_mol": {"ωB97M-V": 49.5, "PBE0-D3(BJ)": 46.1, "r²SCAN-D4": 39.6, "LC-ωPBE-D3(BJ)": 51.2, "ωB97M-V in C-PCM": 54.1}, "energy_without_thermal_terms_by_ωB97M-V_kJ_per_mol": -10.0, "centre": "Si2", "centre's_charge": 0.75, "centre's_neighbours": [{"atoms": "Si2–Si10", "group": "SiH₂(Si), which leaves", "length_ang": 2.464, "bond_order": 0.8, "charge": 0.08}, {"atoms": "Si2–F1", "group": "F", "length_ang": 1.68, "bond_order": 0.54, "charge": -0.61, "hydrogen_bonds_accepted": 0, "angle_from_the_leaving_atom": 86}, {"atoms": "Si2–Si3", "group": "SiH₂(Si)", "length_ang": 2.357, "bond_order": 0.93, "charge": 0.17, "angle_from_the_leaving_atom": 95}, {"atoms": "Si2–Si11", "group": "SiH₂(Si)", "length_ang": 2.357, "bond_order": 0.93, "charge": 0.16, "angle_from_the_leaving_atom": 95}, {"atoms": "Si2–O16", "group": "OH₂", "length_ang": 1.964, "bond_order": 0.35, "charge": -0.75, "hydrogen_bonds_accepted": 1, "angle_from_the_leaving_atom": 168}], "other_changing_bonds": [{"atoms": "N13–H42", "length_ang": 1.395, "bond_order": 0.35}, {"atoms": "O16–H42", "length_ang": 1.132, "bond_order": 0.51}]}, {"point": "intermediate 1", "what": "an adduct", "molecules": "Si₁₀H₁₆OF⁻ + NH₄⁺ + 3 H₂O", "free_energy_at_25_C_kJ_per_mol": {"ωB97M-V": 18.4, "PBE0-D3(BJ)": 21.3, "r²SCAN-D4": 16.1, "LC-ωPBE-D3(BJ)": 25.3, "ωB97M-V in C-PCM": 22.0}, "energy_without_thermal_terms_by_ωB97M-V_kJ_per_mol": -53.0, "centre": "Si2", "centre's_charge": 0.82, "centre's_neighbours": [{"atoms": "Si2–Si10", "group": "SiH₂(Si), which leaves", "length_ang": 2.361, "bond_order": 0.91, "charge": 0.14}, {"atoms": "Si2–F1", "group": "F", "length_ang": 1.833, "bond_order": 0.35, "charge": -0.65, "hydrogen_bonds_accepted": 1, "angle_from_the_leaving_atom": 90}, {"atoms": "Si2–Si3", "group": "SiH₂(Si)", "length_ang": 2.358, "bond_order": 0.92, "charge": 0.17, "angle_from_the_leaving_atom": 121}, {"atoms": "Si2–Si11", "group": "SiH₂(Si)", "length_ang": 2.5, "bond_order": 0.74, "charge": 0.02, "angle_from_the_leaving_atom": 93}, {"atoms": "Si2–O16", "group": "OH", "length_ang": 1.704, "bond_order": 0.68, "charge": -0.88, "hydrogen_bonds_accepted": 1, "angle_from_the_leaving_atom": 118}]}, {"point": "held point 1", "what": "No lower saddle was found for this part, in which Si2–Si10 breaks. In its place this is the structure relaxed with Si2–Si10 held apart, from which DFT falls to the bonded side when it's let go.", "force_left_on_that_bond_eV_per_ang": 0.08, "free_energy_at_25_C_kJ_per_mol": {"ωB97M-V": 41.0, "PBE0-D3(BJ)": 46.8, "r²SCAN-D4": 44.0, "LC-ωPBE-D3(BJ)": 59.3, "ωB97M-V in C-PCM": 45.0}, "energy_without_thermal_terms_by_ωB97M-V_kJ_per_mol": -24.8, "centre": "Si2", "centre's_charge": 1.11, "centre's_neighbours": [{"atoms": "Si2–Si10", "group": "SiH₂(Si), which leaves", "length_ang": 3.817, "bond_order": 0.07, "charge": -0.35}, {"atoms": "Si2–F1", "group": "F", "length_ang": 1.654, "bond_order": 0.57, "charge": -0.6, "hydrogen_bonds_accepted": 0, "angle_from_the_leaving_atom": 168}, {"atoms": "Si2–Si3", "group": "SiH₂(Si)", "length_ang": 2.357, "bond_order": 0.93, "charge": 0.15, "angle_from_the_leaving_atom": 72}, {"atoms": "Si2–Si11", "group": "SiH₂(Si)", "length_ang": 2.36, "bond_order": 0.93, "charge": 0.16, "angle_from_the_leaving_atom": 74}, {"atoms": "Si2–O15", "group": "OH", "length_ang": 1.659, "bond_order": 0.76, "charge": -0.88, "hydrogen_bonds_accepted": 1, "angle_from_the_leaving_atom": 90}]}, {"point": "intermediate 2", "what": "an intermediate with the bond broken and a new group on the centre", "molecules": "Si₁₀H₁₆OF⁻ + NH₄⁺ + 3 H₂O", "free_energy_at_25_C_kJ_per_mol": {"ωB97M-V": 29.2, "PBE0-D3(BJ)": 29.7, "r²SCAN-D4": 30.9, "LC-ωPBE-D3(BJ)": 41.5, "ωB97M-V in C-PCM": 34.9}, "energy_without_thermal_terms_by_ωB97M-V_kJ_per_mol": -40.1, "centre": "Si2", "centre's_charge": 1.0, "centre's_neighbours": [{"atoms": "Si2–Si10", "group": "SiH₂(Si), which leaves", "length_ang": 2.952, "bond_order": 0.34, "charge": -0.19}, {"atoms": "Si2–F1", "group": "F", "length_ang": 1.704, "bond_order": 0.48, "charge": -0.64, "hydrogen_bonds_accepted": 0, "angle_from_the_leaving_atom": 177}, {"atoms": "Si2–Si3", "group": "SiH₂(Si)", "length_ang": 2.338, "bond_order": 0.94, "charge": 0.17, "angle_from_the_leaving_atom": 80}, {"atoms": "Si2–Si11", "group": "SiH₂(Si)", "length_ang": 2.337, "bond_order": 0.95, "charge": 0.17, "angle_from_the_leaving_atom": 80}, {"atoms": "Si2–O14", "group": "OH", "length_ang": 1.675, "bond_order": 0.73, "charge": -0.89, "hydrogen_bonds_accepted": 1, "angle_from_the_leaving_atom": 86}]}, {"point": "saddle 2", "what": "Between the two ends of its descents, H40 moves from O15 to Si10.", "unstable_mode_per_cm": "775i", "that_mode_mostly_changes": ["O15–H40", "Si10–H40"], "free_energy_at_25_C_kJ_per_mol": {"ωB97M-V": 49.8, "PBE0-D3(BJ)": 47.7, "r²SCAN-D4": 38.4, "LC-ωPBE-D3(BJ)": 62.8, "ωB97M-V in C-PCM": 54.8}, "energy_without_thermal_terms_by_ωB97M-V_kJ_per_mol": 0.0, "centre": "Si2", "centre's_charge": 1.14, "centre's_neighbours": [{"atoms": "Si2–Si10", "group": "SiH₂(Si), which leaves", "length_ang": 4.09, "bond_order": 0, "charge": -0.12}, {"atoms": "Si2–F1", "group": "F", "length_ang": 1.648, "bond_order": 0.59, "charge": -0.59, "hydrogen_bonds_accepted": 0, "angle_from_the_leaving_atom": 134}, {"atoms": "Si2–Si3", "group": "SiH₂(Si)", "length_ang": 2.372, "bond_order": 0.92, "charge": 0.13, "angle_from_the_leaving_atom": 76}, {"atoms": "Si2–Si11", "group": "SiH₂(Si)", "length_ang": 2.351, "bond_order": 0.92, "charge": 0.15, "angle_from_the_leaving_atom": 113}, {"atoms": "Si2–O15", "group": "OH", "length_ang": 1.631, "bond_order": 0.82, "charge": -0.93, "hydrogen_bonds_accepted": 2, "angle_from_the_leaving_atom": 41}], "other_changing_bonds": [{"atoms": "Si10–H40", "length_ang": 1.876, "bond_order": 0.48}, {"atoms": "O15–H40", "length_ang": 1.186, "bond_order": 0.43}]}, {"point": "the products' complex", "molecules": "Si₁₀H₁₆OF⁻ + NH₄⁺ + 3 H₂O", "free_energy_at_25_C_kJ_per_mol": {"ωB97M-V": -62.6, "PBE0-D3(BJ)": -46.6, "r²SCAN-D4": -62.1, "LC-ωPBE-D3(BJ)": -54.3, "ωB97M-V in C-PCM": -55.2}, "energy_without_thermal_terms_by_ωB97M-V_kJ_per_mol": -117.8, "centre": "Si2", "centre's_charge": 1.16, "centre's_neighbours": [{"atoms": "Si2–Si10", "group": "SiH₃(Si), which leaves", "length_ang": 4.92, "bond_order": 0, "charge": 0.41}, {"atoms": "Si2–F1", "group": "F", "length_ang": 1.654, "bond_order": 0.57, "charge": -0.6, "hydrogen_bonds_accepted": 0}, {"atoms": "Si2–Si3", "group": "SiH₂(Si)", "length_ang": 2.366, "bond_order": 0.9, "charge": 0.12}, {"atoms": "Si2–Si11", "group": "SiH₂(Si)", "length_ang": 2.363, "bond_order": 0.9, "charge": 0.13}, {"atoms": "Si2–O15", "group": "O", "length_ang": 1.599, "bond_order": 0.94, "charge": -1.03, "hydrogen_bonds_accepted": 3}], "imaginary_modes_counted_as_real_per_cm": ["34i"]}], "barrier": {"at_25_C_kJ_per_mol": {"ωB97M-V": 49.8, "PBE0-D3(BJ)": 47.7, "r²SCAN-D4": 44.0, "LC-ωPBE-D3(BJ)": 62.8, "ωB97M-V in C-PCM": 54.8}, "range_over_the_methods_kJ_per_mol": 18.8, "that_range_as_percent_of_ωB97M-V's_barrier": 38, "by_ωB97M-V_it_runs": "from the separate reactants to saddle 2", "its_parts_by_ωB97M-V_kJ_per_mol": {"energy_in_a_vacuum": 6.6, "the_continuum": -6.6, "zero_point_energy": -5.6, "thermal_enthalpy": 1.0, "minus_T_times_entropy": 54.5}, "the_same_rise_by_the_structures'_B3LYP-D4_kJ_per_mol": 54.6}, "rates": [{"celsius": 25, "barrier_by_ωB97M-V_kJ_per_mol": 49.8, "log10_of_the_rate_per_second_with_1_mol_per_L_of_etchant": {"ωB97M-V": 4.1, "PBE0-D3(BJ)": 4.4, "r²SCAN-D4": 5.1, "LC-ωPBE-D3(BJ)": 1.8, "ωB97M-V in C-PCM": 3.2}, "log10_of_the_dilute_rate_constant_from_the_separate_reactants_by_ωB97M-V_L_per_mol_s": 4.1}, {"celsius": 80, "barrier_by_ωB97M-V_kJ_per_mol": 61.0, "log10_of_the_rate_per_second_with_1_mol_per_L_of_etchant": {"ωB97M-V": 3.8, "PBE0-D3(BJ)": 4.2, "r²SCAN-D4": 4.7, "LC-ωPBE-D3(BJ)": 2.0, "ωB97M-V in C-PCM": 3.2}}], "net_reaction": {"about": "That bond's reaction with the neutral reagent, between separate molecules in the continuum with no explicit water, each at 1 mol/L but for water, which is pure. Against eight measured equilibria, ωB97M-V's net reactions are 28 kJ/mol (109%) too favourable for the four in which HF replaces a borate's OH, and 6 (47%) off on average for the rest.", "smiles": "F[Si]12[SiH2][SiH]3[SiH2][SiH]([SiH2][SiH]([SiH2]3)[SiH2]1)[SiH2]2 + O >> O[Si]1(F)[SiH2][SiH]2[SiH2][SiH]([SiH3])[SiH2][SiH]([SiH2]2)[SiH2]1", "free_energy_at_25_C_kJ_per_mol": {"ωB97M-V": -60.0, "PBE0-D3(BJ)": -38.3, "r²SCAN-D4": -51.3, "LC-ωPBE-D3(BJ)": -45.9, "CCSD(T)": -49.3, "ωB97M-V in C-PCM": -61.3}, "energy_without_thermal_terms_by_ωB97M-V_kJ_per_mol": -82.3}, "other_saddles_or_held_points": {"about": "These are the structures' own B3LYP-D4 energies, with no thermal terms, above the reactants' complex. None is on the paths above.", "list": [{"between": ["intermediate 1", "an adduct"], "is_a_saddle": true, "energy_kJ_per_mol": 36.4, "changing_bonds_ang": ["Si–O 1.89", "O–H 1.15", "N–H 1.38"]}, {"between": ["the products' complex", "intermediate 1"], "is_a_saddle": true, "energy_kJ_per_mol": 59.0, "changing_bonds_ang": ["Si–H 1.95", "O–H 1.32", "O–H 1.12", "O–H 1.15"]}]}, "starts_in_the_search": 10089, "series": ["A bond at a corner of a ten-atom cage cut from silicon and capped with H, as on a (111) face, in which what changes is the centre's groups", "Si–Si bonds of a centre with F in cages cut from silicon, in which what changes is the site", "SiF–Si at a corner of a ten-atom cage cut from silicon and capped with H, as on a (111) face with each etchant"], "structures_ang": {"the separate cluster": ["F 1.876 -2.134 2.765", "Si 1.092 -1.247 1.609", "Si -1.159 -1.917 1.536", "Si -2.263 -0.641 -0.101", "Si -1.252 -1.003 -2.188", "Si 1.004 -0.361 -2.099", "Si 1.149 1.914 -1.541", "Si 0.135 2.288 0.543", "Si -2.117 1.635 0.453", "Si 1.247 1.026 2.183", "Si 2.115 -1.638 -0.469", "H -1.791 -1.705 2.868", "H -1.241 -3.365 1.202", "H -3.694 -1.060 -0.152", "H -1.957 -0.202 -3.227", "H -1.356 -2.441 -2.560", "H 1.651 -0.600 -3.421", "H 0.465 2.729 -2.583", "H 2.577 2.332 -1.489", "H 0.230 3.733 0.900", "H -2.766 1.877 1.772", "H -2.832 2.444 -0.571", "H 0.624 1.248 3.517", "H 2.680 1.425 2.260", "H 2.031 -3.086 -0.804", "H 3.552 -1.252 -0.402"], "the reactants' complex": ["F 1.902 -0.728 -2.507", "Si 0.437 -0.912 -1.740", "Si -0.482 -2.977 -2.377", "Si -2.547 -3.228 -1.282", "Si -2.203 -3.183 1.039", "Si -1.256 -1.128 1.662", "Si -2.684 0.627 1.040", "Si -3.034 0.583 -1.281", "Si -3.981 -1.474 -1.896", "Si -0.977 0.849 -2.385", "Si 0.806 -0.834 0.578", "O 2.269 3.259 -0.722", "N 0.735 2.072 3.438", "O 3.867 1.148 -1.471", "O 4.410 0.604 1.175", "O 2.973 2.767 1.961", "H 0.445 -4.076 -1.994", "H -0.669 -3.008 -3.854", "H -3.145 -4.535 -1.681", "H -1.300 -4.297 1.438", "H -3.504 -3.366 1.740", "H -1.032 -1.097 3.136", "H -2.074 1.928 1.435", "H -3.989 0.494 1.744", "H -3.941 1.698 -1.679", "H -4.217 -1.503 -3.366", "H -5.293 -1.643 -1.211", "H -1.169 0.832 -3.861", "H -0.357 2.149 -2.006", "H 1.383 0.485 0.934", "H 1.765 -1.903 0.970", "H 2.797 2.496 -1.069", "H 1.349 3.037 -0.929", "H 0.769 1.097 3.747", "H 0.599 2.640 4.277", "H -0.115 2.168 2.877", "H 3.319 0.435 -1.839", "H 4.099 0.857 -0.555", "H 3.909 1.383 1.542", "H 5.336 0.761 1.413", "H 2.643 3.008 1.067", "H 2.158 2.516 2.491"], "saddle 1": ["F 2.273 0.670 -1.733", "Si 0.893 0.205 -0.895", "Si -0.509 1.804 0.120", "Si -2.729 1.057 0.338", "Si -2.750 -1.106 1.245", "Si -1.754 -2.618 -0.245", "Si -2.812 -2.508 -2.334", "Si -2.531 -0.338 -3.173", "Si -3.767 1.067 -1.763", "Si -0.255 0.262 -3.074", "Si 0.522 -2.091 -0.513", "O 1.852 2.167 3.989", "N 4.292 -0.977 0.327", "O 3.114 2.711 1.593", "O 1.079 -0.284 3.030", "O 2.135 0.305 0.623", "H -0.054 2.256 1.465", "H -0.526 3.019 -0.748", "H -3.446 1.980 1.267", "H -4.148 -1.526 1.546", "H -1.998 -1.108 2.534", "H -1.862 -3.999 0.311", "H -4.258 -2.850 -2.206", "H -2.194 -3.514 -3.243", "H -3.086 -0.267 -4.559", "H -5.181 0.610 -1.649", "H -3.788 2.462 -2.288", "H -0.182 1.625 -3.697", "H 0.429 -0.633 -4.064", "H 1.263 -2.617 0.670", "H 1.023 -2.855 -1.695", "H 2.292 2.469 3.156", "H 1.119 2.786 4.124", "H 4.239 -1.620 -0.468", "H 5.073 -0.340 0.151", "H 4.532 -1.533 1.151", "H 2.778 1.901 1.141", "H 2.727 3.451 1.100", "H 0.114 -0.370 3.015", "H 1.260 0.591 3.457", "H 1.723 0.034 1.490", "H 3.098 -0.277 0.504"], "intermediate 1": ["F 1.313 1.512 -1.323", "Si 0.894 0.238 -0.073", "Si 2.203 -1.325 -1.258", "Si 0.946 -3.129 -2.095", "Si 0.459 -4.600 -0.336", "Si -0.729 -3.399 1.288", "Si -2.801 -2.908 0.310", "Si -2.424 -1.384 -1.430", "Si -1.051 -2.364 -3.059", "Si -1.398 0.542 -0.552", "Si 0.412 -1.391 1.761", "O -1.296 4.225 0.896", "N -0.250 2.456 2.796", "O 0.653 4.056 -1.030", "O 2.769 3.693 0.714", "O 1.608 1.209 1.132", "H 3.226 -1.911 -0.339", "H 2.968 -0.749 -2.406", "H 1.744 -3.841 -3.140", "H 1.738 -5.128 0.221", "H -0.324 -5.771 -0.827", "H -0.944 -4.270 2.485", "H -3.727 -2.289 1.303", "H -3.466 -4.141 -0.202", "H -3.725 -1.006 -2.061", "H -1.766 -3.500 -3.710", "H -0.747 -1.369 -4.128", "H -2.121 0.871 0.716", "H -1.692 1.667 -1.490", "H 1.665 -1.838 2.460", "H -0.394 -0.766 2.867", "H -1.348 5.150 1.181", "H -0.630 4.216 0.166", "H 0.162 2.930 3.607", "H -0.964 1.797 3.120", "H -0.683 3.162 2.150", "H 0.593 4.541 -1.867", "H 0.819 3.111 -1.268", "H 2.123 4.031 0.055", "H 3.622 3.697 0.253", "H 2.066 2.037 0.847", "H 0.493 1.937 2.267"], "held point 1": ["F 0.011 3.624 -0.843", "Si 0.336 2.024 -0.577", "Si -1.010 1.573 1.304", "Si -3.198 0.921 0.731", "Si -3.670 1.505 -1.491", "Si -2.286 0.287 -2.943", "Si -2.509 -2.017 -2.554", "Si -1.885 -2.524 -0.353", "Si -3.438 -1.396 0.992", "Si 0.321 -1.750 -0.007", "Si -0.073 1.045 -2.685", "O 4.655 -1.245 1.225", "N 2.468 -0.523 2.857", "O 3.191 -0.213 -0.875", "O 1.948 2.065 -0.187", "O 2.477 2.274 2.514", "H -0.388 0.579 2.216", "H -1.100 2.859 2.060", "H -4.144 1.643 1.634", "H -5.100 1.210 -1.790", "H -3.463 2.967 -1.698", "H -2.688 0.597 -4.348", "H -3.915 -2.408 -2.872", "H -1.639 -2.728 -3.538", "H -2.163 -3.986 -0.157", "H -4.846 -1.771 0.665", "H -3.232 -1.726 2.433", "H 0.419 -2.100 1.476", "H 1.003 -3.007 -0.539", "H 0.112 2.160 -3.666", "H 0.923 0.002 -3.034", "H 4.227 -0.935 0.393", "H 4.789 -2.197 1.102", "H 3.303 -0.873 2.332", "H 1.618 -0.919 2.431", "H 2.521 -0.814 3.838", "H 2.319 -0.678 -0.781", "H 3.440 -0.320 -1.807", "H 2.510 1.298 -0.476", "H 2.368 2.301 1.535", "H 3.344 2.673 2.686", "H 2.444 0.523 2.794"], "intermediate 2": ["F -2.989 -2.110 -0.355", "Si -1.571 -1.166 -0.303", "Si -0.510 -2.214 1.498", "Si -0.494 -0.914 3.461", "Si -2.462 0.356 3.569", "Si -2.462 1.980 1.879", "Si -0.550 3.326 2.077", "Si 1.318 1.950 1.760", "Si 1.360 0.519 3.613", "Si 0.833 0.529 -0.058", "Si -2.569 0.945 -0.232", "O 1.054 -3.237 -2.119", "N -0.453 0.437 -3.708", "O -0.996 -1.544 -1.831", "O 3.115 -1.411 -2.294", "O 2.238 0.103 -4.428", "H 0.883 -2.596 1.136", "H -1.194 -3.499 1.861", "H -0.485 -1.863 4.617", "H -2.562 1.019 4.901", "H -3.653 -0.530 3.427", "H -3.689 2.820 2.029", "H -0.558 4.014 3.401", "H -0.616 4.396 1.038", "H 2.555 2.799 1.773", "H 2.602 -0.309 3.620", "H 1.314 1.233 4.923", "H 1.039 1.434 -1.256", "H 2.137 -0.255 -0.107", "H -1.958 1.843 -1.254", "H -4.023 0.865 -0.591", "H 1.856 -2.665 -2.173", "H 1.177 -3.764 -1.314", "H -0.607 1.351 -3.270", "H 0.553 0.351 -3.994", "H -1.057 0.356 -4.533", "H -0.689 -0.320 -3.019", "H -0.229 -2.178 -1.906", "H 4.045 -1.682 -2.233", "H 2.937 -0.901 -1.478", "H 2.630 -0.410 -3.683", "H 2.726 0.940 -4.443"], "saddle 2": ["F 2.430 -0.301 2.906", "Si 1.443 0.233 1.699", "Si 0.132 1.928 2.718", "Si -0.651 3.646 1.312", "Si 0.928 4.192 -0.333", "Si 1.443 2.246 -1.537", "Si -0.492 1.182 -2.369", "Si -2.422 1.099 -1.012", "Si -2.616 3.131 0.140", "Si -2.389 -0.653 0.576", "Si 2.782 0.972 -0.086", "O 1.914 -4.858 0.095", "N 0.976 -2.507 -1.218", "O -1.618 -2.868 -2.377", "O 0.570 -1.048 1.194", "O 0.975 -3.537 2.307", "H -0.999 1.318 3.472", "H 1.030 2.577 3.718", "H -0.890 4.837 2.182", "H 0.349 5.235 -1.226", "H 2.175 4.748 0.265", "H 2.281 2.609 -2.720", "H -0.824 1.934 -3.616", "H -0.104 -0.190 -2.806", "H -3.554 1.069 -1.995", "H -3.765 3.063 1.089", "H -2.879 4.279 -0.777", "H -3.020 -1.778 -0.224", "H -3.543 -0.269 1.470", "H 3.362 -0.211 -0.784", "H 3.904 1.830 0.387", "H -2.220 -2.523 -1.693", "H 1.396 -5.660 -0.069", "H 0.855 -1.900 -0.379", "H 1.622 -2.063 -1.877", "H 1.359 -3.422 -0.899", "H -1.865 -3.801 -2.469", "H 0.051 -2.651 -1.677", "H 1.558 -4.486 0.941", "H -0.605 -0.927 1.091", "H 0.115 -3.841 2.636", "H 0.803 -2.634 1.944"]}, "run_times": ["search by a learned potential (OrbMol-v2) plus a model of solvation (42 atoms): 859 s on 32 vCPUs (AMD EPYC).", "convergence of saddles, with the descents to their ends, by B3LYP-D4 in C-PCM water, in PySCF, 6 runs (42 atoms): 2,834 to 5,113 s each on 32 vCPUs (AMD EPYC, Intel Xeon).", "relaxation of the lowest candidates by B3LYP-D4 in C-PCM water, in PySCF, 4 runs (42 atoms): 1,422 to 2,290 s each on 32 vCPUs (AMD EPYC).", "vibrations by B3LYP-D4 in C-PCM water, in PySCF, 23 runs (26 to 42 atoms): 810 to 2,725 s each on 32 vCPUs (AMD EPYC, Intel Xeon).", "def2-TZVPD single points in PySCF, in four functionals in SMD water, and in ωB97M-V also in C-PCM and a vacuum, 11 runs (42 atoms): 1,056 to 2,078 s each on 16 vCPUs (AMD EPYC, Intel Xeon).", "search by a learned potential (OrbMol-v2) plus a model of solvation, 3 runs (16 to 29 atoms): 38 to 433 s each on 16 vCPUs (AMD EPYC).", "relaxation of the lowest candidates by B3LYP-D4 in C-PCM water, in PySCF, 2 runs (26 to 29 atoms): 123 to 715 s each on 16 vCPUs (AMD EPYC).", "relaxation of the lowest candidates by B3LYP-D4 in C-PCM water, in PySCF, 2 runs (3 to 16 atoms): 17 to 155 s each on 4 vCPUs (AMD EPYC).", "vibrations by B3LYP-D4 in C-PCM water, in PySCF, 2 runs (3 to 16 atoms): 7 to 267 s each on 4 vCPUs (AMD EPYC).", "search by a learned potential (OrbMol-v2) plus a model of solvation (3 atoms): 10 s on 4 vCPUs (AMD EPYC).", "def2-TZVPD single points in PySCF, in four functionals in SMD water, and in ωB97M-V also in C-PCM and a vacuum, 2 runs (26 to 29 atoms): 487 to 718 s each on 8 vCPUs (AMD EPYC, Intel Xeon).", "def2-TZVPD single points in PySCF, in four functionals in SMD water, and in ωB97M-V also in C-PCM and a vacuum, 2 runs (3 to 16 atoms): 18 to 152 s each on 4 vCPUs (AMD EPYC)."]}